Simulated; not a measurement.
{"material": "AuCu on AlGaN₂(0001)", "family": "contacts to nitride semiconductors", "design": {"semiconductor": "AlGaN2", "face": "(0001)", "contact": "AuCu"}, "name": "AuCu on AlGaN₂(0001)", "semiconductor": "AlGaN2", "semiconductor_face": "(0001)", "contact": "AuCu", "contact_structure": "relaxed from COD 9004223", "contact_space_group": "P4/mmm", "spin": "none, so any magnetic order is left out", "terminating_element": null, "segregated_element": null, "method": "Periodic cells of alternating semiconductor and contact, each with two interfaces and its own orientation of the contact, which takes the strain. The learned potential PET-MAD chose each cell's endings and arrangement. Our DFT code then relaxed all but the semiconductor's middle in r²SCAN (PAW, 480 eV). A barrier joins r²SCAN's Fermi level to the bulk's HSE06 band edges through the electrostatic potential in that middle, with spin–orbit coupling in the valence edge. It is the named face's, and the interface energy is the mean of that face's and the opposite one's. The interface energy is against the bulk semiconductor and the strained contact, whose strain energy is the learned potential's, at the chemical potentials given, which are in the middle of any range that is left free, and against the pure element for any added atoms. That with no reservoir has each cell at the potentials that favour it least, of those that the two crystals allow with the difference between the two mixed elements held as given. A relaxation has settled once its forces are under 0.12 eV/Å and the next step promises under 0.03 eV, or once they are under 0.35 eV/Å and two steps have gained under 0.03 eV.", "check_against_measurements": {"summary": "This method failed its comparison with measurements on such contacts. Against published electron barriers of 13 contacts on GaN and AlN, it was 1.16 eV off (root mean square), though studies of n-type and p-type layers differ by more than that among themselves. Within one study, the difference between two contacts was 1.00 eV off, which is worse than the 0.42 eV of predicting none. AlGaN₂, BN, most compounds and interface energies are unchecked. That comparison came before the search was made to favour stoichiometric faces, and a rerun of most of its cases was still worse than predicting none. The calculated gaps of GaN and AlN are 3.15 and 5.61 eV, against a measured 3.43 (Liu et al., MRS Proceedings) and 6.02 (Physical Review B 82, 075208, 2010). So these values are this method's, and aren't known to be a real contact's.", "properties": {}}, "notes": ["across this face the ordered alloy is a stack of pure planes, and each face is tried with only three of its four endings, so which parent compound's layer the contact meets, and a surplus of up to a plane, needn't be a preference", "on this polar face the barrier is rough, as the potential's slope in the semiconductor's middle is followed in a straight line to the face", "every interface is clean and at 0 K; the search lets the outer 3 to 4 Å of each crystal mix, which for a reactive metal can take up most or all of the contact, as that may be only 11 Å thick", "the search is short and can miss the lowest arrangement, and the barriers have no image lowering or band bending", "the k-mesh is shifted to leave out the zone's centre, so states at a band's very edge aren't sampled; a negative barrier means that the Fermi level lies in the band, and its size is rough", "VASP supplied the band edges' small steps from the k-mesh to the true extrema, and the spin–orbit shift", "the two mixed elements' chemical potentials differ as the energies of formation of AlN and GaN do, or as nearly as the contact allows", "in choosing the cells, any more or less N than a stoichiometric face has was priced at whichever end of the semiconductor's range of chemical potentials favours it least", "AlGaN₂ is an ordered crystal, which stands for the alloy with equal parts", "the search could add or remove outer atoms, so the element that meets the contact needn't be the one that usually ends this face"], "electron_barrier_eV": 1.69, "hole_barrier_eV": 2.5, "hse06_band_gap_eV": 4.18, "interface_energy_J_per_m2": 1.51, "interface_energy_with_no_reservoir_J_per_m2": 1.52, "values_are": "means over the cells", "cells_without_a_result": 0, "barrier_standard_error_eV": 0.14, "barrier_standard_error_is": "from the 0.27 eV by which such a contact's cells usually scatter", "chemical_potentials_against_the_elements_eV": {"Al": -2.6, "Ga": -0.65, "N": -0.65, "Au": -0.06, "Cu": -0.06}, "cells": [{"contact_face": "(001)", "contact_strains_percent": [-4.7, -5.6], "area_angstrom2": 60.0, "formula": "Al28Au32Cu31Ga35N63", "electron_barrier_eV": 1.49, "hole_barrier_eV": 2.69, "interface_energy_J_per_m2": 1.33, "rough_electron_barrier_at_the_opposite_face_eV": 3.42, "k_mesh": [6, 2, 1], "largest_force_eV_per_angstrom": 0.072, "relaxation_settled": true, "thickest_mixed_layer_angstrom": 0.0, "contact_atoms": 63, "contact_atoms_over_3.6_angstrom_from_the_semiconductors": 48, "structure_from_the_learned_potential": {"lattice_angstrom": [[0.0, 5.448, 0.0], [-11.009, -2.724, 0.0], [4.686, 0.255, 38.81]], "species": ["Au", "Au", "Au", "Au", "Au", "Au", "Au", "Au", "Cu", "Cu", "Cu", "Cu", "Cu", "Cu", "Cu", "N", "N", "N", "N", "N", "N", "N", "Ga", "Ga", "Ga", "Ga", "Ga", "Ga", "Ga", "N", "N", "N", "N", "N", "N", "N", "Al", "Al", "Al", "Al", "Al", "Al", "Al", "N", "N", "N", "N", "N", "N", "N", "Ga", "Ga", "Ga", "Ga", "Ga", "Ga", "Ga", "N", "N", "N", "N", "N", "N", "N", "Al", "Al", "Al", "Al", "Al", "Al", "Al", "N", "N", "N", "N", "N", "N", "N", "Ga", "Ga", "Ga", "Ga", "Ga", "Ga", "Ga", "N", "N", "N", "N", "N", "N", "N", "Al", "Al", "Al", "Al", "Al", "Al", "Al", "N", "N", "N", "N", "N", "N", "N", "Ga", "Ga", "Ga", "Ga", "Ga", "Ga", "Ga", "N", "N", "N", "N", "N", "N", "N", "Al", "Al", "Al", "Al", "Al", "Al", "Al", "N", "N", "N", "N", "N", "N", "N", "Ga", "Ga", "Ga", "Ga", "Ga", "Ga", "Ga", "Au", "Au", "Au", "Au", "Au", "Au", "Au", "Au", "Cu", "Cu", "Cu", "Cu", "Cu", "Cu", "Cu", "Cu", "Au", "Au", "Au", "Au", "Au", "Au", "Au", "Au", "Cu", "Cu", "Cu", "Cu", "Cu", "Cu", "Cu", "Cu", "Au", "Au", "Au", "Au", "Au", "Au", "Au", "Au", "Cu", "Cu", "Cu", "Cu", "Cu", "Cu", "Cu", "Cu"], "cartesian_positions_angstrom": [[-1.377, 4.114, -14.403], [-9.628, 1.39, -14.4], [-9.63, -1.356, -14.361], [-1.376, 1.368, -14.359], [-6.879, 1.382, -14.297], [-4.127, 4.104, -14.294], [-6.884, -1.347, -14.265], [-4.122, 1.375, -14.258], [-8.232, 2.69, -12.39], [-2.771, -0.043, -12.389], [-5.352, 2.77, -12.355], [-11.01, 2.664, -12.383], [-5.671, 0.049, -12.354], [-1.364, 2.8, -12.246], [-9.664, 0.068, -12.246], [-4.751, 2.72, -10.528], [-6.261, -0.003, -10.525], [-3.128, -0.009, -10.513], [-7.882, 2.715, -10.513], [-0.001, -0.001, -10.469], [-9.443, -0.0, -10.401], [-1.568, 2.724, -10.4], [-3.174, 1.813, -9.914], [-7.837, -0.911, -9.913], [-4.699, -0.922, -9.878], [-6.311, 1.802, -9.876], [-9.442, 1.824, -9.831], [-1.568, 4.549, -9.829], [-0.0, 1.797, -9.812], [-7.853, -0.91, -7.905], [-3.156, 1.815, -7.906], [-4.712, -0.911, -7.895], [-6.298, 1.813, -7.895], [-9.436, 1.82, -7.861], [-1.573, 4.544, -7.86], [0.0, 1.808, -7.848], [-1.583, 2.719, -7.327], [-6.288, -0.004, -7.338], [-9.426, -0.004, -7.327], [-4.721, 2.72, -7.337], [-3.149, 0.006, -7.326], [-7.86, 2.73, -7.326], [0.0, 5.444, -7.297], [-9.431, -0.002, -5.42], [-6.29, 0.0, -5.43], [-7.861, 2.726, -5.422], [-3.15, 0.002, -5.422], [-4.721, 2.725, -5.43], [-0.001, -0.002, -5.402], [-1.58, 2.722, -5.42], [-11.01, -0.905, -4.767], [-7.86, -0.907, -4.766], [-9.432, 1.815, -4.765], [-4.721, -0.909, -4.769], [-6.29, 1.815, -4.769], [-1.578, 4.539, -4.765], [-3.15, 1.816, -4.766], [-11.009, -0.908, -2.798], [-7.864, -0.908, -2.798], [-9.436, 1.816, -2.798], [-4.718, -0.908, -2.798], [-6.291, 1.816, -2.798], [-1.573, 4.54, -2.798], [-3.145, 1.816, -2.798], [-9.436, 0.0, -2.226], [-6.291, 0.0, -2.226], [-7.864, 2.724, -2.226], [-3.145, 0.0, -2.226], [-4.718, 2.724, -2.226], [0.0, 0.0, -2.226], [-1.573, 2.724, -2.226], [-9.436, 0.0, -0.334], [-6.291, 0.0, -0.334], [-7.864, 2.724, -0.334], [-3.145, 0.0, -0.334], [-4.718, 2.724, -0.334], [0.0, 0.0, -0.334], [-1.573, 2.724, -0.334], [-11.009, -0.908, 0.334], [-7.864, -0.908, 0.334], [-9.436, 1.816, 0.334], [-4.718, -0.908, 0.334], [-6.291, 1.816, 0.334], [-1.573, 4.54, 0.334], [-3.145, 1.816, 0.334], [-11.009, -0.908, 2.3], [-7.864, -0.908, 2.3], [-9.436, 1.816, 2.3], [-4.718, -0.908, 2.3], [-6.291, 1.816, 2.3], [-1.573, 4.54, 2.3], [-3.145, 1.816, 2.3], [-9.436, 0.0, 2.872], [-6.291, 0.0, 2.872], [-7.864, 2.724, 2.872], [-3.145, 0.0, 2.872], [-4.718, 2.724, 2.872], [0.0, 0.0, 2.872], [-1.573, 2.724, 2.872], [-9.438, 0.001, 4.773], [-6.292, 0.001, 4.773], [-7.866, 2.725, 4.772], [-3.146, 0.001, 4.773], [-4.719, 2.725, 4.772], [-0.002, 0.001, 4.773], [-1.574, 2.725, 4.773], [-11.01, -0.907, 5.424], [-7.865, -0.907, 5.423], [-9.438, 1.818, 5.423], [-4.719, -0.907, 5.423], [-6.292, 1.818, 5.421], [-1.574, 4.541, 5.424], [-3.146, 1.818, 5.422], [-6.291, 1.818, 7.398], [-9.436, 1.818, 7.401], [-3.146, 1.817, 7.401], [-1.573, 4.54, 7.405], [-0.001, 1.816, 7.405], [-7.864, -0.908, 7.403], [-4.718, -0.908, 7.403], [-6.291, 0.005, 7.947], [-3.146, 0.003, 7.948], [-9.437, 0.003, 7.948], [-1.575, 2.724, 7.95], [-4.72, 2.722, 7.948], [-7.863, 2.723, 7.949], [-11.008, -2.725, 7.951], [-6.294, 0.008, 9.858], [-3.15, 0.003, 9.862], [-9.436, 0.004, 9.862], [-1.574, 2.722, 9.868], [-4.721, 2.72, 9.865], [-7.865, 2.72, 9.865], [-0.002, -0.003, 9.869], [-4.724, -0.906, 10.495], [-7.862, -0.905, 10.495], [-11.008, -0.907, 10.512], [-1.578, 4.54, 10.514], [-3.152, 1.811, 10.54], [-9.433, 1.811, 10.545], [-6.293, 1.809, 10.56], [-7.691, 1.625, 12.948], [-4.942, 1.626, 12.952], [-10.439, 1.634, 12.992], [-2.193, 1.636, 12.997], [-2.182, 4.361, 13.033], [-10.449, -1.089, 13.037], [-4.937, -1.095, 13.05], [-7.694, -1.096, 13.052], [-6.316, 0.296, 14.942], [-6.316, 2.969, 14.941], [-3.568, 0.289, 14.946], [-9.064, 0.29, 14.946], [-9.066, 2.976, 14.945], [-3.566, 2.979, 14.946], [-0.812, 0.272, 14.949], [-0.811, 2.998, 14.949], [-7.691, -1.092, 16.847], [-10.442, -1.091, 16.854], [-2.187, 1.633, 16.866], [-4.941, 1.633, 16.873], [-7.693, 1.632, 16.873], [-10.446, 1.633, 16.867], [-2.191, 4.357, 16.856], [-4.942, -1.091, 16.848], [-9.075, 0.268, 18.77], [-0.815, 2.996, 18.768], [-3.563, 3.0, 18.77], [-6.32, 3.001, 18.772], [-9.075, 3.0, 18.77], [-0.814, 0.273, 18.768], [-3.563, 0.268, 18.77], [-6.32, 0.266, 18.772], [-7.703, -1.089, 20.67], [-10.456, -1.09, 20.678], [-2.188, 1.633, 20.678], [-4.938, 1.632, 20.672], [-7.702, 1.632, 20.674], [-10.451, 1.633, 20.678], [-2.183, 4.358, 20.678], [-4.936, -1.088, 20.669], [-9.107, 0.263, 22.595], [-0.806, 2.995, 22.608], [-3.536, 3.005, 22.574], [-6.32, 3.008, 22.536], [-9.109, 3.006, 22.577], [-0.826, 0.272, 22.609], [-3.538, 0.264, 22.594], [-6.321, 0.262, 22.56]]}, "structure_relaxed_in_r2scan": {"lattice_angstrom": [[0.0, 5.448, 0.0], [-11.009, -2.724, 0.0], [4.683, 0.246, 38.769]], "species": ["Au", "Au", "Au", "Au", "Au", "Au", "Au", "Au", "Cu", "Cu", "Cu", "Cu", "Cu", "Cu", "Cu", "N", "N", "N", "N", "N", "N", "N", "Ga", "Ga", "Ga", "Ga", "Ga", "Ga", "Ga", "N", "N", "N", "N", "N", "N", "N", "Al", "Al", "Al", "Al", "Al", "Al", "Al", "N", "N", "N", "N", "N", "N", "N", "Ga", "Ga", "Ga", "Ga", "Ga", "Ga", "Ga", "N", "N", "N", "N", "N", "N", "N", "Al", "Al", "Al", "Al", "Al", "Al", "Al", "N", "N", "N", "N", "N", "N", "N", "Ga", "Ga", "Ga", "Ga", "Ga", "Ga", "Ga", "N", "N", "N", "N", "N", "N", "N", "Al", "Al", "Al", "Al", "Al", "Al", "Al", "N", "N", "N", "N", "N", "N", "N", "Ga", "Ga", "Ga", "Ga", "Ga", "Ga", "Ga", "N", "N", "N", "N", "N", "N", "N", "Al", "Al", "Al", "Al", "Al", "Al", "Al", "N", "N", "N", "N", "N", "N", "N", "Ga", "Ga", "Ga", "Ga", "Ga", "Ga", "Ga", "Au", "Au", "Au", "Au", "Au", "Au", "Au", "Au", "Cu", "Cu", "Cu", "Cu", "Cu", "Cu", "Cu", "Cu", "Au", "Au", "Au", "Au", "Au", "Au", "Au", "Au", "Cu", "Cu", "Cu", "Cu", "Cu", "Cu", "Cu", "Cu", "Au", "Au", "Au", "Au", "Au", "Au", "Au", "Au", "Cu", "Cu", "Cu", "Cu", "Cu", "Cu", "Cu", "Cu"], "cartesian_positions_angstrom": [[-1.374, 4.124, -14.407], [-9.624, 1.4, -14.406], [-9.624, -1.347, -14.309], [-1.371, 1.378, -14.309], [-6.876, 1.381, -14.247], [-4.121, 4.106, -14.246], [-6.878, -1.344, -14.21], [-4.119, 1.382, -14.208], [-8.26, 2.683, -12.384], [-2.742, -0.035, -12.382], [-5.378, 2.788, -12.333], [-11.007, 2.64, -12.393], [-5.624, 0.053, -12.332], [-1.371, 2.857, -12.244], [-9.666, 0.132, -12.244], [-4.754, 2.719, -10.52], [-6.256, -0.004, -10.521], [-3.129, -0.008, -10.511], [-7.882, 2.716, -10.512], [-0.001, -0.001, -10.476], [-9.439, -0.002, -10.399], [-1.573, 2.722, -10.398], [-3.177, 1.813, -9.908], [-7.834, -0.911, -9.912], [-4.695, -0.924, -9.868], [-6.315, 1.8, -9.869], [-9.443, 1.824, -9.827], [-1.567, 4.548, -9.826], [-0.002, 1.797, -9.818], [-7.852, -0.911, -7.908], [-3.158, 1.813, -7.906], [-4.711, -0.912, -7.892], [-6.299, 1.812, -7.893], [-9.438, 1.821, -7.861], [-1.572, 4.545, -7.86], [-0.001, 1.807, -7.851], [-1.583, 2.719, -7.325], [-6.289, -0.005, -7.332], [-9.427, -0.005, -7.326], [-4.721, 2.719, -7.331], [-3.148, 0.005, -7.32], [-7.862, 2.729, -7.321], [-0.0, 5.446, -7.293], [-9.432, -0.002, -5.421], [-6.29, -0.001, -5.427], [-7.861, 2.726, -5.42], [-3.148, 0.002, -5.419], [-4.72, 2.723, -5.427], [-0.0, -0.004, -5.401], [-1.578, 2.722, -5.42], [-11.009, -0.906, -4.768], [-7.861, -0.908, -4.767], [-9.432, 1.813, -4.766], [-4.72, -0.909, -4.77], [-6.29, 1.814, -4.77], [-1.577, 4.537, -4.766], [-3.149, 1.816, -4.767], [-11.009, -0.908, -2.798], [-7.864, -0.908, -2.798], [-9.436, 1.816, -2.798], [-4.718, -0.908, -2.798], [-6.291, 1.816, -2.798], [-1.573, 4.54, -2.798], [-3.145, 1.816, -2.798], [-9.436, 0.0, -2.226], [-6.291, 0.0, -2.226], [-7.864, 2.724, -2.226], [-3.145, 0.0, -2.226], [-4.718, 2.724, -2.226], [0.0, 0.0, -2.226], [-1.573, 2.724, -2.226], [-9.436, 0.0, -0.334], [-6.291, 0.0, -0.334], [-7.864, 2.724, -0.334], [-3.145, 0.0, -0.334], [-4.718, 2.724, -0.334], [0.0, 0.0, -0.334], [-1.573, 2.724, -0.334], [-11.009, -0.908, 0.334], [-7.864, -0.908, 0.334], [-9.436, 1.816, 0.334], [-4.718, -0.908, 0.334], [-6.291, 1.816, 0.334], [-1.573, 4.54, 0.334], [-3.145, 1.816, 0.334], [-11.009, -0.908, 2.3], [-7.864, -0.908, 2.3], [-9.436, 1.816, 2.3], [-4.718, -0.908, 2.3], [-6.291, 1.816, 2.3], [-1.573, 4.54, 2.3], [-3.145, 1.816, 2.3], [-9.436, 0.0, 2.872], [-6.291, 0.0, 2.872], [-7.864, 2.724, 2.872], [-3.145, 0.0, 2.872], [-4.718, 2.724, 2.872], [0.0, 0.0, 2.872], [-1.573, 2.724, 2.872], [-9.436, 0.001, 4.775], [-6.291, 0.001, 4.776], [-7.864, 2.725, 4.774], [-3.146, 0.001, 4.775], [-4.718, 2.725, 4.774], [-0.0, 0.001, 4.775], [-1.573, 2.725, 4.775], [-11.009, -0.907, 5.425], [-7.864, -0.908, 5.425], [-9.436, 1.817, 5.424], [-4.718, -0.908, 5.425], [-6.291, 1.818, 5.424], [-1.572, 4.541, 5.424], [-3.146, 1.817, 5.424], [-6.291, 1.819, 7.397], [-9.436, 1.818, 7.397], [-3.146, 1.818, 7.397], [-1.573, 4.542, 7.399], [-0.0, 1.817, 7.399], [-7.864, -0.907, 7.4], [-4.718, -0.907, 7.4], [-6.291, 0.005, 7.955], [-3.145, 0.004, 7.956], [-9.437, 0.004, 7.957], [-1.574, 2.725, 7.959], [-4.719, 2.723, 7.961], [-7.863, 2.723, 7.961], [-11.008, -2.724, 7.959], [-6.292, 0.009, 9.858], [-3.149, 0.006, 9.862], [-9.434, 0.007, 9.862], [-1.572, 2.726, 9.866], [-4.718, 2.723, 9.871], [-7.864, 2.724, 9.871], [-0.002, 0.001, 9.866], [-4.721, -0.902, 10.516], [-7.864, -0.901, 10.517], [-11.01, -0.905, 10.535], [-1.574, 4.543, 10.537], [-3.148, 1.814, 10.567], [-9.435, 1.814, 10.57], [-6.292, 1.81, 10.584], [-7.689, 1.624, 12.94], [-4.951, 1.625, 12.948], [-10.428, 1.631, 12.992], [-2.209, 1.631, 12.999], [-2.168, 4.357, 13.028], [-10.468, -1.096, 13.034], [-4.933, -1.095, 13.053], [-7.701, -1.098, 13.057], [-6.32, 0.297, 14.928], [-6.318, 2.965, 14.928], [-3.572, 0.288, 14.932], [-9.067, 0.288, 14.929], [-9.07, 2.975, 14.928], [-3.566, 2.977, 14.927], [-0.818, 0.27, 14.936], [-0.81, 2.995, 14.933], [-7.692, -1.092, 16.819], [-10.44, -1.092, 16.828], [-2.186, 1.634, 16.839], [-4.942, 1.632, 16.85], [-7.696, 1.631, 16.851], [-10.45, 1.633, 16.839], [-2.197, 4.356, 16.827], [-4.946, -1.091, 16.821], [-9.081, 0.269, 18.747], [-0.814, 2.995, 18.742], [-3.563, 3.0, 18.748], [-6.32, 3.002, 18.75], [-9.076, 2.997, 18.749], [-0.815, 0.271, 18.744], [-3.556, 0.267, 18.748], [-6.318, 0.265, 18.752], [-7.707, -1.086, 20.653], [-10.46, -1.09, 20.668], [-2.187, 1.632, 20.673], [-4.936, 1.631, 20.667], [-7.702, 1.633, 20.666], [-10.451, 1.634, 20.673], [-2.178, 4.356, 20.667], [-4.932, -1.088, 20.651], [-9.115, 0.253, 22.591], [-0.807, 2.992, 22.614], [-3.524, 3.014, 22.567], [-6.318, 3.024, 22.512], [-9.114, 3.015, 22.567], [-0.822, 0.268, 22.612], [-3.527, 0.252, 22.589], [-6.32, 0.247, 22.549]]}}, {"contact_face": "(101)", "contact_strains_percent": [4.2, -5.6], "area_angstrom2": 25.7, "formula": "Al12Au12Cu11Ga15N27", "electron_barrier_eV": 1.64, "hole_barrier_eV": 2.54, "interface_energy_J_per_m2": 1.47, "rough_electron_barrier_at_the_opposite_face_eV": 3.42, "k_mesh": [6, 6, 1], "largest_force_eV_per_angstrom": 0.101, "relaxation_settled": true, "thickest_mixed_layer_angstrom": 0.0, "contact_atoms": 23, "contact_atoms_over_3.6_angstrom_from_the_semiconductors": 16, "structure_from_the_learned_potential": {"lattice_angstrom": [[0.0, 5.448, 0.0], [-4.718, -2.724, 0.0], [1.978, 0.201, 36.756]], "species": ["Cu", "Au", "Cu", "Au", "Au", "Cu", "Cu", "N", "N", "N", "Ga", "Ga", "Ga", "N", "N", "N", "Al", "Al", "Al", "N", "N", "N", "Ga", "Ga", "Ga", "N", "N", "N", "Al", "Al", "Al", "N", "N", "N", "Ga", "Ga", "Ga", "N", "N", "N", "Al", "Al", "Al", "N", "N", "N", "Ga", "Ga", "Ga", "N", "N", "N", "Al", "Al", "Al", "N", "N", "N", "Ga", "Ga", "Ga", "Au", "Au", "Au", "Cu", "Cu", "Cu", "Au", "Au", "Au", "Au", "Cu", "Cu", "Au", "Au", "Cu", "Cu"], "cartesian_positions_angstrom": [[-0.76, 3.343, -14.599], [-3.213, -0.907, -14.561], [-3.277, 1.874, -14.502], [-0.911, 0.585, -14.48], [-2.078, 3.014, -12.484], [-4.714, 2.18, -12.384], [-2.688, 0.339, -12.364], [0.0, 5.412, -10.511], [-3.124, 0.018, -10.509], [-1.591, 2.729, -10.416], [-4.698, -0.924, -9.96], [-1.573, -0.889, -9.828], [-3.165, 1.803, -9.814], [-4.714, -0.912, -7.925], [-1.573, -0.904, -7.864], [-3.15, 1.813, -7.857], [-1.562, 2.718, -7.334], [-3.155, -0.008, -7.322], [-0.001, 0.011, -7.322], [-3.15, -0.003, -5.419], [-0.002, 0.004, -5.419], [-1.57, 2.722, -5.426], [-4.72, -0.907, -4.761], [-1.574, 4.539, -4.769], [-3.145, 1.817, -4.77], [-4.718, -0.908, -2.798], [-1.573, 4.54, -2.798], [-3.145, 1.816, -2.798], [-3.145, 0.0, -2.226], [0.0, 0.0, -2.226], [-1.573, 2.724, -2.226], [-3.145, 0.0, -0.334], [0.0, 0.0, -0.334], [-1.573, 2.724, -0.334], [-4.718, -0.908, 0.334], [-1.573, 4.54, 0.334], [-3.145, 1.816, 0.334], [-4.718, -0.908, 2.3], [-1.573, 4.54, 2.3], [-3.145, 1.816, 2.3], [-3.145, 0.0, 2.872], [0.0, 0.0, 2.872], [-1.573, 2.724, 2.872], [-3.146, 0.001, 4.774], [-0.001, 0.0, 4.77], [-1.573, 2.724, 4.774], [-4.718, -0.91, 5.422], [-1.571, 4.542, 5.424], [-3.148, 1.818, 5.422], [-3.15, 1.819, 7.4], [-4.716, -0.914, 7.401], [-1.567, -0.906, 7.403], [-1.572, 2.722, 7.939], [-3.145, 0.002, 7.94], [-4.716, -2.724, 7.966], [-1.573, 2.719, 9.838], [-3.148, 0.004, 9.841], [0.001, -0.001, 9.907], [-1.588, -0.918, 10.512], [-0.0, 1.834, 10.524], [-3.13, 1.81, 10.533], [-2.338, -1.362, 12.927], [-0.029, 2.649, 12.997], [-2.434, 1.365, 13.008], [-0.016, 5.408, 13.192], [-3.927, 1.277, 15.358], [-1.534, 2.646, 15.393], [-3.903, -1.437, 15.452], [-1.557, -0.043, 15.456], [-2.985, 2.412, 17.674], [-0.634, 3.79, 17.685], [-2.997, -0.302, 17.701], [-0.624, 1.066, 17.705], [-2.085, 0.866, 19.947], [-4.468, -0.465, 19.966], [-2.131, 3.586, 19.959], [-4.446, 2.254, 19.943]]}, "structure_relaxed_in_r2scan": {"lattice_angstrom": [[0.0, 5.448, 0.0], [-4.718, -2.724, 0.0], [1.954, 0.184, 36.698]], "species": ["Cu", "Au", "Cu", "Au", "Au", "Cu", "Cu", "N", "N", "N", "Ga", "Ga", "Ga", "N", "N", "N", "Al", "Al", "Al", "N", "N", "N", "Ga", "Ga", "Ga", "N", "N", "N", "Al", "Al", "Al", "N", "N", "N", "Ga", "Ga", "Ga", "N", "N", "N", "Al", "Al", "Al", "N", "N", "N", "Ga", "Ga", "Ga", "N", "N", "N", "Al", "Al", "Al", "N", "N", "N", "Ga", "Ga", "Ga", "Au", "Au", "Au", "Cu", "Cu", "Cu", "Au", "Au", "Au", "Au", "Cu", "Cu", "Au", "Au", "Cu", "Cu"], "cartesian_positions_angstrom": [[-0.749, 3.35, -14.586], [-3.214, -0.923, -14.543], [-3.284, 1.871, -14.494], [-0.929, 0.593, -14.448], [-2.066, 3.01, -12.476], [-4.703, 2.167, -12.371], [-2.684, 0.337, -12.357], [0.002, 5.418, -10.507], [-3.124, 0.017, -10.507], [-1.586, 2.73, -10.425], [-4.698, -0.921, -9.957], [-1.57, -0.89, -9.83], [-3.16, 1.807, -9.818], [-4.715, -0.91, -7.925], [-1.574, -0.904, -7.864], [-3.15, 1.814, -7.857], [-1.564, 2.719, -7.331], [-3.155, -0.006, -7.321], [-0.002, 0.012, -7.322], [-3.15, -0.002, -5.418], [-0.001, 0.004, -5.418], [-1.569, 2.722, -5.422], [-4.719, -0.908, -4.765], [-1.573, 4.54, -4.774], [-3.145, 1.817, -4.775], [-4.718, -0.908, -2.798], [-1.573, 4.54, -2.798], [-3.145, 1.816, -2.798], [-3.145, 0.0, -2.226], [0.0, 0.0, -2.226], [-1.573, 2.724, -2.226], [-3.145, 0.0, -0.334], [0.0, 0.0, -0.334], [-1.573, 2.724, -0.334], [-4.718, -0.908, 0.334], [-1.573, 4.54, 0.334], [-3.145, 1.816, 0.334], [-4.718, -0.908, 2.3], [-1.573, 4.54, 2.3], [-3.145, 1.816, 2.3], [-3.145, 0.0, 2.872], [0.0, 0.0, 2.872], [-1.573, 2.724, 2.872], [-3.144, -0.001, 4.775], [0.001, 0.0, 4.769], [-1.572, 2.725, 4.775], [-4.717, -0.912, 5.427], [-1.568, 4.542, 5.428], [-3.148, 1.818, 5.426], [-3.149, 1.82, 7.394], [-4.716, -0.914, 7.395], [-1.565, -0.904, 7.398], [-1.571, 2.722, 7.952], [-3.144, 0.002, 7.951], [-4.714, -2.723, 7.986], [-1.569, 2.72, 9.841], [-3.144, 0.005, 9.84], [0.008, 0.001, 9.918], [-1.586, -0.918, 10.537], [0.006, 1.838, 10.562], [-3.122, 1.806, 10.563], [-2.313, -1.336, 12.938], [-0.015, 2.654, 13.003], [-2.432, 1.392, 13.018], [-0.006, 5.424, 13.193], [-3.933, 1.276, 15.364], [-1.533, 2.653, 15.39], [-3.904, -1.432, 15.459], [-1.56, -0.031, 15.465], [-2.99, 2.398, 17.651], [-0.646, 3.787, 17.674], [-3.008, -0.314, 17.691], [-0.623, 1.059, 17.7], [-2.102, 0.84, 19.907], [-4.491, -0.472, 19.941], [-2.162, 3.565, 19.93], [-4.46, 2.247, 19.915]]}}, {"contact_face": "(110)", "contact_strains_percent": [3.4, 1.9], "area_angstrom2": 60.0, "formula": "Al28Au29Cu26Ga35N63", "electron_barrier_eV": 1.83, "hole_barrier_eV": 2.35, "interface_energy_J_per_m2": 1.62, "rough_electron_barrier_at_the_opposite_face_eV": 3.37, "k_mesh": [4, 4, 1], "largest_force_eV_per_angstrom": 0.099, "relaxation_settled": true, "thickest_mixed_layer_angstrom": 0.0, "contact_atoms": 55, "contact_atoms_over_3.6_angstrom_from_the_semiconductors": 40, "structure_from_the_learned_potential": {"lattice_angstrom": [[-1.573, 8.172, 0.0], [-6.291, -5.448, 0.0], [0.551, -0.84, 37.356]], "species": ["Cu", "Cu", "Au", "Au", "Cu", "Cu", "Au", "Au", "Au", "Au", "Au", "Cu", "Cu", "Cu", "Cu", "N", "N", "N", "N", "N", "N", "N", "Ga", "Ga", "Ga", "Ga", "Ga", "Ga", "Ga", "N", "N", "N", "N", "N", "N", "N", "Al", "Al", "Al", "Al", "Al", "Al", "Al", "N", "N", "N", "N", "N", "N", "N", "Ga", "Ga", "Ga", "Ga", "Ga", "Ga", "Ga", "N", "N", "N", "N", "N", "N", "N", "Al", "Al", "Al", "Al", "Al", "Al", "Al", "N", "N", "N", "N", "N", "N", "N", "Ga", "Ga", "Ga", "Ga", "Ga", "Ga", "Ga", "N", "N", "N", "N", "N", "N", "N", "Al", "Al", "Al", "Al", "Al", "Al", "Al", "N", "N", "N", "N", "N", "N", "N", "Ga", "Ga", "Ga", "Ga", "Ga", "Ga", "Ga", "N", "N", "N", "N", "N", "N", "N", "Al", "Al", "Al", "Al", "Al", "Al", "Al", "N", "N", "N", "N", "N", "N", "N", "Ga", "Ga", "Ga", "Ga", "Ga", "Ga", "Ga", "Au", "Au", "Au", "Au", "Au", "Au", "Cu", "Cu", "Cu", "Cu", "Cu", "Cu", "Au", "Au", "Au", "Au", "Au", "Au", "Au", "Au", "Cu", "Cu", "Cu", "Cu", "Au", "Au", "Au", "Au", "Cu", "Cu", "Cu", "Cu", "Au", "Au", "Au", "Au", "Cu", "Cu", "Cu", "Cu"], "cartesian_positions_angstrom": [[-3.27, 2.394, -14.517], [-6.096, -2.34, -14.492], [-5.43, 4.12, -14.483], [-1.917, 4.832, -14.479], [-6.819, 1.723, -14.44], [-2.51, -1.631, -14.419], [-1.133, 0.704, -14.428], [-4.679, 0.03, -14.396], [-4.379, -2.135, -12.559], [-1.602, 2.832, -12.565], [-4.975, 2.188, -12.549], [-6.598, -0.04, -12.426], [-2.793, 0.114, -12.42], [-1.678, 7.824, -12.344], [-3.051, 5.612, -12.34], [-3.13, 0.008, -10.508], [-6.305, -0.006, -10.504], [-4.704, -2.706, -10.494], [-1.577, 8.148, -10.47], [-4.733, 2.698, -10.464], [-3.146, 5.454, -10.453], [-1.576, 2.726, -10.432], [-6.272, -3.644, -9.917], [-4.716, 4.528, -9.902], [-4.717, -0.878, -9.878], [-3.149, 1.804, -9.855], [-1.573, 4.55, -9.839], [-6.309, 1.794, -9.835], [-1.586, -0.904, -9.827], [-6.284, -3.634, -7.91], [-4.719, 4.533, -7.902], [-4.718, -0.902, -7.892], [-3.146, 1.815, -7.878], [-6.293, 1.81, -7.866], [-1.572, 4.54, -7.868], [-1.577, -0.907, -7.86], [-4.716, -2.725, -7.344], [-1.565, 2.718, -7.334], [0.0, 0.005, -7.324], [-3.152, 5.443, -7.324], [-4.719, 2.725, -7.325], [-3.15, 0.002, -7.316], [-6.29, -0.004, -7.314], [-4.719, -2.724, -5.433], [-6.291, -0.002, -5.414], [-3.149, 0.0, -5.415], [-4.718, 2.726, -5.421], [-0.0, 0.002, -5.42], [-1.571, 2.721, -5.426], [-3.149, 5.446, -5.42], [-6.289, -3.63, -4.767], [-1.575, 4.537, -4.768], [-4.719, -0.911, -4.765], [-6.291, 1.817, -4.766], [-1.573, -0.908, -4.767], [-3.145, 1.818, -4.766], [-4.722, 4.541, -4.767], [-6.291, -3.632, -2.798], [-1.573, 4.54, -2.798], [-4.718, -0.908, -2.798], [-6.291, 1.816, -2.798], [-1.573, -0.908, -2.798], [-3.145, 1.816, -2.798], [-4.718, 4.54, -2.798], [-4.718, -2.724, -2.226], [-6.291, 0.0, -2.226], [-3.145, 0.0, -2.226], [-4.718, 2.724, -2.226], [0.0, 0.0, -2.226], [-1.573, 2.724, -2.226], [-3.145, 5.448, -2.226], [-4.718, -2.724, -0.334], [-6.291, 0.0, -0.334], [-3.145, 0.0, -0.334], [-4.718, 2.724, -0.334], [0.0, 0.0, -0.334], [-1.573, 2.724, -0.334], [-3.145, 5.448, -0.334], [-6.291, -3.632, 0.334], [-1.573, 4.54, 0.334], [-4.718, -0.908, 0.334], [-6.291, 1.816, 0.334], [-1.573, -0.908, 0.334], [-3.145, 1.816, 0.334], [-4.718, 4.54, 0.334], [-6.291, -3.632, 2.3], [-1.573, 4.54, 2.3], [-4.718, -0.908, 2.3], [-6.291, 1.816, 2.3], [-1.573, -0.908, 2.3], [-3.145, 1.816, 2.3], [-4.718, 4.54, 2.3], [-4.718, -2.724, 2.872], [-6.291, 0.0, 2.872], [-3.145, 0.0, 2.872], [-4.718, 2.724, 2.872], [0.0, 0.0, 2.872], [-1.573, 2.724, 2.872], [-3.145, 5.448, 2.872], [-4.721, -2.721, 4.773], [-6.29, 0.0, 4.771], [-3.147, 0.001, 4.771], [-4.719, 2.724, 4.77], [-0.002, 0.002, 4.77], [-1.576, 2.723, 4.772], [-3.147, 5.452, 4.771], [-6.293, -3.632, 5.425], [-1.574, 4.541, 5.42], [-4.716, -0.905, 5.43], [-6.293, 1.818, 5.421], [-1.574, -0.904, 5.427], [-3.148, 1.815, 5.429], [-4.719, 4.541, 5.421], [-1.573, 4.542, 7.391], [-6.294, 1.818, 7.391], [-4.72, 4.54, 7.393], [-1.573, -0.902, 7.403], [-6.294, -3.632, 7.402], [-3.149, 1.812, 7.408], [-4.712, -0.904, 7.412], [-6.294, 0.006, 7.945], [-3.147, 5.452, 7.942], [-4.719, -2.725, 7.946], [-1.578, 2.729, 7.946], [-4.726, 2.724, 7.95], [-7.861, 2.722, 7.96], [-3.138, 0.001, 7.976], [-3.156, 5.456, 9.838], [-6.299, 0.011, 9.848], [-1.585, 2.736, 9.853], [-4.734, 2.726, 9.854], [-4.727, -2.729, 9.857], [-7.855, 2.718, 9.874], [-3.131, -0.003, 9.917], [-4.733, -0.909, 10.515], [-6.304, -3.632, 10.506], [-4.713, 4.539, 10.516], [-1.586, 4.557, 10.529], [-3.16, 1.838, 10.556], [-6.284, 1.809, 10.576], [-1.542, -0.929, 10.579], [-3.077, 3.604, 12.77], [-5.926, -1.167, 12.831], [-1.793, 6.16, 12.83], [-4.559, 1.241, 12.879], [-0.902, 1.782, 12.933], [-3.678, -2.818, 12.94], [-6.648, 2.953, 12.983], [-2.361, -0.438, 12.994], [-2.747, 1.567, 14.926], [-6.294, 0.879, 14.946], [-3.496, 5.645, 14.954], [-5.485, -3.2, 14.974], [-4.056, -0.806, 15.006], [-4.942, 3.262, 15.006], [-0.573, -0.152, 15.014], [-1.37, 3.955, 15.038], [-4.515, 1.223, 16.952], [-3.708, -2.856, 16.96], [-1.756, 5.997, 16.976], [-0.979, 1.898, 16.961], [-5.873, -1.161, 16.959], [-6.673, 2.932, 16.982], [-3.144, 3.602, 16.969], [-2.343, -0.474, 16.985], [-4.114, -0.815, 18.949], [-4.908, 3.272, 18.954], [-1.362, 3.959, 18.942], [-0.576, -0.138, 18.956], [-5.485, -3.197, 18.936], [-6.275, 0.89, 18.951], [-2.749, 1.572, 18.938], [-3.53, 5.65, 18.962], [-3.732, -2.845, 20.938], [-4.508, 1.223, 20.922], [-0.969, 1.913, 20.892], [-1.757, 6.009, 20.934], [-6.678, 2.936, 20.949], [-5.874, -1.146, 20.918], [-2.357, -0.475, 20.938], [-3.128, 3.622, 20.916]]}, "structure_relaxed_in_r2scan": {"lattice_angstrom": [[-1.573, 8.172, 0.0], [-6.291, -5.448, 0.0], [0.551, -0.833, 37.285]], "species": ["Cu", "Cu", "Au", "Au", "Cu", "Cu", "Au", "Au", "Au", "Au", "Au", "Cu", "Cu", "Cu", "Cu", "N", "N", "N", "N", "N", "N", "N", "Ga", "Ga", "Ga", "Ga", "Ga", "Ga", "Ga", "N", "N", "N", "N", "N", "N", "N", "Al", "Al", "Al", "Al", "Al", "Al", "Al", "N", "N", "N", "N", "N", "N", "N", "Ga", "Ga", "Ga", "Ga", "Ga", "Ga", "Ga", "N", "N", "N", "N", "N", "N", "N", "Al", "Al", "Al", "Al", "Al", "Al", "Al", "N", "N", "N", "N", "N", "N", "N", "Ga", "Ga", "Ga", "Ga", "Ga", "Ga", "Ga", "N", "N", "N", "N", "N", "N", "N", "Al", "Al", "Al", "Al", "Al", "Al", "Al", "N", "N", "N", "N", "N", "N", "N", "Ga", "Ga", "Ga", "Ga", "Ga", "Ga", "Ga", "N", "N", "N", "N", "N", "N", "N", "Al", "Al", "Al", "Al", "Al", "Al", "Al", "N", "N", "N", "N", "N", "N", "N", "Ga", "Ga", "Ga", "Ga", "Ga", "Ga", "Ga", "Au", "Au", "Au", "Au", "Au", "Au", "Cu", "Cu", "Cu", "Cu", "Cu", "Cu", "Au", "Au", "Au", "Au", "Au", "Au", "Au", "Au", "Cu", "Cu", "Cu", "Cu", "Au", "Au", "Au", "Au", "Cu", "Cu", "Cu", "Cu", "Au", "Au", "Au", "Au", "Cu", "Cu", "Cu", "Cu"], "cartesian_positions_angstrom": [[-3.269, 2.402, -14.512], [-6.092, -2.342, -14.48], [-5.434, 4.117, -14.466], [-1.927, 4.824, -14.47], [-6.822, 1.716, -14.414], [-2.519, -1.635, -14.393], [-1.138, 0.7, -14.416], [-4.68, 0.027, -14.36], [-4.384, -2.15, -12.538], [-1.594, 2.805, -12.561], [-4.961, 2.184, -12.534], [-6.62, -0.046, -12.412], [-2.773, 0.112, -12.405], [-1.678, 7.852, -12.335], [-3.035, 5.595, -12.34], [-3.13, 0.009, -10.501], [-6.304, -0.002, -10.498], [-4.703, -2.702, -10.488], [-1.577, 8.156, -10.461], [-4.732, 2.698, -10.465], [-3.148, 5.452, -10.453], [-1.573, 2.73, -10.442], [-6.273, -3.638, -9.911], [-4.718, 4.528, -9.9], [-4.718, -0.876, -9.876], [-3.147, 1.808, -9.857], [-1.573, 4.549, -9.841], [-6.309, 1.799, -9.836], [-1.585, -0.906, -9.832], [-6.285, -3.632, -7.908], [-4.72, 4.534, -7.901], [-4.718, -0.899, -7.89], [-3.145, 1.816, -7.879], [-6.293, 1.811, -7.866], [-1.573, 4.541, -7.869], [-1.577, -0.907, -7.861], [-4.717, -2.723, -7.341], [-1.566, 2.72, -7.329], [-0.0, 0.005, -7.322], [-3.152, 5.444, -7.322], [-4.719, 2.725, -7.322], [-3.149, 0.002, -7.314], [-6.291, -0.002, -7.312], [-4.718, -2.723, -5.43], [-6.291, -0.001, -5.412], [-3.148, 0.001, -5.414], [-4.718, 2.725, -5.419], [-0.0, 0.003, -5.419], [-1.571, 2.722, -5.423], [-3.148, 5.446, -5.418], [-6.289, -3.63, -4.769], [-1.575, 4.538, -4.769], [-4.718, -0.91, -4.767], [-6.291, 1.817, -4.768], [-1.573, -0.908, -4.769], [-3.145, 1.818, -4.768], [-4.721, 4.541, -4.769], [-6.291, -3.632, -2.798], [-1.573, 4.54, -2.798], [-4.718, -0.908, -2.798], [-6.291, 1.816, -2.798], [-1.573, -0.908, -2.798], [-3.145, 1.816, -2.798], [-4.718, 4.54, -2.798], [-4.718, -2.724, -2.226], [-6.291, 0.0, -2.226], [-3.145, 0.0, -2.226], [-4.718, 2.724, -2.226], [0.0, 0.0, -2.226], [-1.573, 2.724, -2.226], [-3.145, 5.448, -2.226], [-4.718, -2.724, -0.334], [-6.291, 0.0, -0.334], [-3.145, 0.0, -0.334], [-4.718, 2.724, -0.334], [0.0, 0.0, -0.334], [-1.573, 2.724, -0.334], [-3.145, 5.448, -0.334], [-6.291, -3.632, 0.334], [-1.573, 4.54, 0.334], [-4.718, -0.908, 0.334], [-6.291, 1.816, 0.334], [-1.573, -0.908, 0.334], [-3.145, 1.816, 0.334], [-4.718, 4.54, 0.334], [-6.291, -3.632, 2.3], [-1.573, 4.54, 2.3], [-4.718, -0.908, 2.3], [-6.291, 1.816, 2.3], [-1.573, -0.908, 2.3], [-3.145, 1.816, 2.3], [-4.718, 4.54, 2.3], [-4.718, -2.724, 2.872], [-6.291, 0.0, 2.872], [-3.145, 0.0, 2.872], [-4.718, 2.724, 2.872], [0.0, 0.0, 2.872], [-1.573, 2.724, 2.872], [-3.145, 5.448, 2.872], [-4.719, -2.722, 4.774], [-6.287, -0.0, 4.773], [-3.144, 0.001, 4.772], [-4.716, 2.723, 4.772], [0.0, 0.001, 4.771], [-1.574, 2.722, 4.774], [-3.145, 5.452, 4.772], [-6.292, -3.632, 5.429], [-1.571, 4.54, 5.423], [-4.713, -0.906, 5.434], [-6.291, 1.817, 5.425], [-1.572, -0.903, 5.431], [-3.146, 1.814, 5.434], [-4.718, 4.54, 5.423], [-1.571, 4.542, 7.387], [-6.29, 1.818, 7.389], [-4.719, 4.539, 7.387], [-1.569, -0.9, 7.4], [-6.293, -3.632, 7.398], [-3.147, 1.812, 7.406], [-4.709, -0.903, 7.408], [-6.291, 0.005, 7.957], [-3.146, 5.451, 7.949], [-4.718, -2.726, 7.957], [-1.576, 2.729, 7.962], [-4.722, 2.725, 7.966], [-7.856, 2.722, 7.975], [-3.134, 0.001, 7.993], [-3.155, 5.454, 9.835], [-6.294, 0.012, 9.853], [-1.584, 2.739, 9.861], [-4.73, 2.732, 9.862], [-4.727, -2.728, 9.857], [-7.848, 2.721, 9.879], [-3.125, -0.001, 9.925], [-4.726, -0.91, 10.537], [-6.302, -3.631, 10.542], [-4.712, 4.544, 10.545], [-1.585, 4.56, 10.557], [-3.157, 1.84, 10.601], [-6.277, 1.806, 10.618], [-1.531, -0.934, 10.602], [-3.072, 3.593, 12.756], [-5.917, -1.172, 12.838], [-1.796, 6.151, 12.806], [-4.548, 1.232, 12.866], [-0.895, 1.779, 12.946], [-3.684, -2.841, 12.963], [-6.649, 2.933, 12.99], [-2.361, -0.443, 13.011], [-2.753, 1.563, 14.924], [-6.298, 0.893, 14.933], [-3.494, 5.656, 14.966], [-5.487, -3.205, 14.995], [-4.06, -0.805, 14.997], [-4.939, 3.264, 15.003], [-0.58, -0.151, 15.005], [-1.379, 3.96, 15.025], [-4.52, 1.228, 16.94], [-3.708, -2.854, 16.955], [-1.747, 6.001, 16.965], [-0.992, 1.907, 16.947], [-5.871, -1.158, 16.936], [-6.681, 2.933, 16.962], [-3.147, 3.613, 16.957], [-2.342, -0.473, 16.964], [-4.111, -0.807, 18.914], [-4.916, 3.272, 18.92], [-1.358, 3.965, 18.901], [-0.58, -0.134, 18.914], [-5.484, -3.193, 18.904], [-6.279, 0.893, 18.929], [-2.752, 1.578, 18.916], [-3.531, 5.655, 18.935], [-3.732, -2.838, 20.905], [-4.517, 1.226, 20.894], [-0.959, 1.916, 20.851], [-1.771, 6.014, 20.905], [-6.683, 2.939, 20.912], [-5.871, -1.146, 20.884], [-2.364, -0.459, 20.903], [-3.13, 3.622, 20.871]]}}, {"contact_face": "(100)", "contact_strains_percent": [5.2, -5.6], "area_angstrom2": 60.0, "formula": "Al28Au30Cu30Ga35N63", "electron_barrier_eV": 1.79, "hole_barrier_eV": 2.4, "interface_energy_J_per_m2": 1.6, "rough_electron_barrier_at_the_opposite_face_eV": 3.42, "k_mesh": [6, 2, 1], "largest_force_eV_per_angstrom": 0.115, "relaxation_settled": true, "thickest_mixed_layer_angstrom": 0.0, "contact_atoms": 60, "contact_atoms_over_3.6_angstrom_from_the_semiconductors": 42, "structure_from_the_learned_potential": {"lattice_angstrom": [[0.0, 5.448, 0.0], [-11.009, -2.724, 0.0], [3.198, 2.94, 38.177]], "species": ["Cu", "Cu", "Cu", "Cu", "Cu", "Cu", "Au", "Au", "Au", "Au", "Au", "Au", "Cu", "Cu", "Cu", "Cu", "Cu", "Cu", "N", "N", "N", "N", "N", "N", "N", "Ga", "Ga", "Ga", "Ga", "Ga", "Ga", "Ga", "N", "N", "N", "N", "N", "N", "N", "Al", "Al", "Al", "Al", "Al", "Al", "Al", "N", "N", "N", "N", "N", "N", "N", "Ga", "Ga", "Ga", "Ga", "Ga", "Ga", "Ga", "N", "N", "N", "N", "N", "N", "N", "Al", "Al", "Al", "Al", "Al", "Al", "Al", "N", "N", "N", "N", "N", "N", "N", "Ga", "Ga", "Ga", "Ga", "Ga", "Ga", "Ga", "N", "N", "N", "N", "N", "N", "N", "Al", "Al", "Al", "Al", "Al", "Al", "Al", "N", "N", "N", "N", "N", "N", "N", "Ga", "Ga", "Ga", "Ga", "Ga", "Ga", "Ga", "N", "N", "N", "N", "N", "N", "N", "Al", "Al", "Al", "Al", "Al", "Al", "Al", "N", "N", "N", "N", "N", "N", "N", "Ga", "Ga", "Ga", "Ga", "Ga", "Ga", "Ga", "Au", "Au", "Au", "Au", "Au", "Au", "Cu", "Cu", "Cu", "Cu", "Cu", "Cu", "Au", "Au", "Au", "Au", "Au", "Au", "Cu", "Cu", "Cu", "Cu", "Cu", "Cu", "Au", "Au", "Au", "Au", "Au", "Au", "Cu", "Cu", "Cu", "Cu", "Cu", "Cu", "Au", "Au", "Au", "Au", "Au", "Au"], "cartesian_positions_angstrom": [[-9.442, 2.826, -15.066], [-5.782, 2.828, -15.045], [-2.094, 0.104, -15.048], [-9.441, 0.1, -15.043], [-5.799, 0.097, -15.037], [-2.076, 2.821, -15.039], [-3.942, 1.46, -13.652], [-3.931, 4.184, -13.652], [-0.244, 4.205, -13.615], [-7.631, 1.481, -13.611], [-0.24, 1.438, -13.608], [-7.635, -1.286, -13.605], [-5.836, 0.088, -12.332], [-2.038, 2.812, -12.332], [-9.445, 0.104, -12.321], [-2.191, 0.098, -12.249], [-5.682, 2.822, -12.248], [-9.445, 2.836, -12.082], [-10.94, 2.721, -10.542], [-7.936, 2.721, -10.539], [-4.782, 2.725, -10.505], [-3.086, 0.001, -10.505], [-1.595, 2.718, -10.473], [-6.271, -0.006, -10.471], [-9.437, -0.006, -10.428], [-4.673, -0.909, -9.89], [-3.193, 1.815, -9.891], [-7.85, -0.932, -9.884], [-0.016, 1.793, -9.884], [-1.51, 4.534, -9.861], [-6.356, 1.81, -9.86], [-9.437, 1.784, -9.762], [-3.157, 1.82, -7.901], [-4.707, -0.905, -7.9], [-0.006, 1.809, -7.888], [-7.859, -0.914, -7.887], [-1.558, 4.544, -7.886], [-6.307, 1.82, -7.886], [-9.436, 1.81, -7.827], [-1.577, 2.722, -7.338], [-3.141, 0.004, -7.339], [-6.287, -0.002, -7.337], [-4.723, 2.728, -7.338], [-9.437, -0.019, -7.316], [-0.003, 0.005, -7.303], [-7.862, 2.73, -7.303], [-9.438, -0.006, -5.415], [-6.289, -0.0, -5.429], [-7.862, 2.726, -5.408], [-3.144, 0.001, -5.431], [-4.721, 2.726, -5.431], [-0.004, 0.002, -5.408], [-1.578, 2.723, -5.43], [-11.014, -0.905, -4.763], [-7.86, -0.905, -4.763], [-9.437, 1.814, -4.764], [-4.717, -0.907, -4.771], [-6.288, 1.814, -4.766], [-1.578, 4.538, -4.766], [-3.149, 1.816, -4.771], [-11.009, -0.908, -2.798], [-7.864, -0.908, -2.798], [-9.436, 1.816, -2.798], [-4.718, -0.908, -2.798], [-6.291, 1.816, -2.798], [-1.573, 4.54, -2.798], [-3.145, 1.816, -2.798], [-9.436, 0.0, -2.226], [-6.291, 0.0, -2.226], [-7.864, 2.724, -2.226], [-3.145, 0.0, -2.226], [-4.718, 2.724, -2.226], [0.0, 0.0, -2.226], [-1.573, 2.724, -2.226], [-9.436, 0.0, -0.334], [-6.291, 0.0, -0.334], [-7.864, 2.724, -0.334], [-3.145, 0.0, -0.334], [-4.718, 2.724, -0.334], [0.0, 0.0, -0.334], [-1.573, 2.724, -0.334], [-11.009, -0.908, 0.334], [-7.864, -0.908, 0.334], [-9.436, 1.816, 0.334], [-4.718, -0.908, 0.334], [-6.291, 1.816, 0.334], [-1.573, 4.54, 0.334], [-3.145, 1.816, 0.334], [-11.009, -0.908, 2.3], [-7.864, -0.908, 2.3], [-9.436, 1.816, 2.3], [-4.718, -0.908, 2.3], [-6.291, 1.816, 2.3], [-1.573, 4.54, 2.3], [-3.145, 1.816, 2.3], [-9.436, 0.0, 2.872], [-6.291, 0.0, 2.872], [-7.864, 2.724, 2.872], [-3.145, 0.0, 2.872], [-4.718, 2.724, 2.872], [0.0, 0.0, 2.872], [-1.573, 2.724, 2.872], [-9.439, -0.0, 4.772], [-6.292, -0.001, 4.77], [-7.865, 2.727, 4.772], [-3.145, -0.0, 4.773], [-4.718, 2.727, 4.772], [-0.001, 0.001, 4.773], [-1.574, 2.725, 4.773], [-11.011, -0.907, 5.428], [-7.865, -0.904, 5.425], [-9.437, 1.816, 5.421], [-4.718, -0.905, 5.426], [-6.291, 1.816, 5.415], [-1.571, 4.54, 5.428], [-3.146, 1.816, 5.422], [-6.29, 1.814, 7.385], [-9.431, 1.814, 7.396], [-3.15, 1.814, 7.398], [-7.864, -0.901, 7.406], [-4.715, -0.902, 7.407], [-1.565, 4.538, 7.409], [-0.006, 1.815, 7.41], [-7.856, 2.724, 7.934], [-4.726, 2.723, 7.937], [-6.289, 0.009, 7.956], [-10.995, 2.721, 7.956], [-1.585, 2.721, 7.958], [-9.444, 0.003, 7.957], [-3.135, 0.002, 7.957], [-7.841, 2.73, 9.832], [-4.748, 2.728, 9.838], [-10.964, 2.715, 9.869], [-1.617, 2.714, 9.873], [-6.289, 0.013, 9.878], [-9.464, 0.0, 9.875], [-3.114, -0.002, 9.874], [-7.872, -0.904, 10.493], [-4.707, -0.905, 10.497], [-6.297, 1.815, 10.57], [-0.03, 1.81, 10.525], [-1.54, 4.533, 10.53], [-9.39, 1.812, 10.546], [-3.194, 1.81, 10.542], [-8.075, 1.684, 12.843], [-4.415, 1.686, 12.859], [-0.782, 4.416, 12.952], [-0.691, 1.692, 12.965], [-4.44, -1.037, 12.985], [-8.057, -1.039, 12.987], [-6.246, 0.355, 14.374], [-6.245, 3.007, 14.377], [-2.584, 0.344, 14.366], [-2.586, 3.024, 14.368], [-9.9, 0.348, 14.369], [-9.897, -2.43, 14.371], [-8.073, 1.679, 15.827], [-4.412, 1.68, 15.827], [-0.737, 4.404, 15.833], [-4.407, -1.044, 15.837], [-0.739, 1.68, 15.835], [-8.078, -1.045, 15.839], [-6.243, 3.04, 17.292], [-9.913, -2.408, 17.288], [-2.573, 0.32, 17.286], [-6.243, 0.32, 17.29], [-9.912, 0.32, 17.287], [-2.573, 3.041, 17.287], [-4.405, 1.68, 18.734], [-8.081, 1.68, 18.735], [-0.742, 4.404, 18.736], [-4.407, -1.044, 18.736], [-8.079, -1.044, 18.736], [-0.736, 1.68, 18.736], [-6.243, 3.041, 20.196], [-9.912, -2.407, 20.2], [-2.573, 0.318, 20.197], [-6.243, 0.319, 20.191], [-9.914, 0.319, 20.198], [-2.576, 3.041, 20.2], [-4.411, 1.679, 21.637], [-8.075, 1.679, 21.636], [-0.74, 4.403, 21.632], [-4.41, -1.045, 21.635], [-8.076, -1.045, 21.634], [-0.739, 1.679, 21.632]]}, "structure_relaxed_in_r2scan": {"lattice_angstrom": [[0.0, 5.448, 0.0], [-11.009, -2.724, 0.0], [3.197, 2.93, 38.178]], "species": ["Cu", "Cu", "Cu", "Cu", "Cu", "Cu", "Au", "Au", "Au", "Au", "Au", "Au", "Cu", "Cu", "Cu", "Cu", "Cu", "Cu", "N", "N", "N", "N", "N", "N", "N", "Ga", "Ga", "Ga", "Ga", "Ga", "Ga", "Ga", "N", "N", "N", "N", "N", "N", "N", "Al", "Al", "Al", "Al", "Al", "Al", "Al", "N", "N", "N", "N", "N", "N", "N", "Ga", "Ga", "Ga", "Ga", "Ga", "Ga", "Ga", "N", "N", "N", "N", "N", "N", "N", "Al", "Al", "Al", "Al", "Al", "Al", "Al", "N", "N", "N", "N", "N", "N", "N", "Ga", "Ga", "Ga", "Ga", "Ga", "Ga", "Ga", "N", "N", "N", "N", "N", "N", "N", "Al", "Al", "Al", "Al", "Al", "Al", "Al", "N", "N", "N", "N", "N", "N", "N", "Ga", "Ga", "Ga", "Ga", "Ga", "Ga", "Ga", "N", "N", "N", "N", "N", "N", "N", "Al", "Al", "Al", "Al", "Al", "Al", "Al", "N", "N", "N", "N", "N", "N", "N", "Ga", "Ga", "Ga", "Ga", "Ga", "Ga", "Ga", "Au", "Au", "Au", "Au", "Au", "Au", "Cu", "Cu", "Cu", "Cu", "Cu", "Cu", "Au", "Au", "Au", "Au", "Au", "Au", "Cu", "Cu", "Cu", "Cu", "Cu", "Cu", "Au", "Au", "Au", "Au", "Au", "Au", "Cu", "Cu", "Cu", "Cu", "Cu", "Cu", "Au", "Au", "Au", "Au", "Au", "Au"], "cartesian_positions_angstrom": [[-9.439, 2.833, -15.071], [-5.783, 2.836, -15.056], [-2.089, 0.113, -15.056], [-9.441, 0.11, -15.037], [-5.804, 0.106, -15.04], [-2.071, 2.83, -15.043], [-3.948, 1.469, -13.671], [-3.924, 4.193, -13.672], [-0.243, 4.214, -13.615], [-7.627, 1.489, -13.612], [-0.246, 1.449, -13.612], [-7.628, -1.274, -13.611], [-5.805, 0.1, -12.322], [-2.064, 2.828, -12.322], [-9.44, 0.116, -12.307], [-2.197, 0.114, -12.25], [-5.676, 2.84, -12.247], [-9.442, 2.846, -12.063], [-10.937, 2.718, -10.508], [-7.938, 2.718, -10.51], [-4.788, 2.724, -10.506], [-3.08, -0.0, -10.506], [-1.598, 2.716, -10.472], [-6.27, -0.009, -10.471], [-9.438, -0.01, -10.417], [-4.67, -0.911, -9.892], [-3.197, 1.813, -9.893], [-7.85, -0.933, -9.882], [-0.018, 1.791, -9.881], [-1.505, 4.531, -9.862], [-6.362, 1.806, -9.862], [-9.438, 1.778, -9.752], [-3.161, 1.817, -7.9], [-4.704, -0.907, -7.9], [-0.008, 1.81, -7.88], [-7.858, -0.914, -7.88], [-1.558, 4.54, -7.882], [-6.306, 1.816, -7.882], [-9.437, 1.806, -7.813], [-1.579, 2.72, -7.335], [-3.14, 0.002, -7.337], [-6.286, -0.005, -7.335], [-4.725, 2.726, -7.336], [-9.437, -0.021, -7.311], [-0.004, 0.003, -7.301], [-7.861, 2.727, -7.301], [-9.437, -0.009, -5.409], [-6.288, -0.001, -5.425], [-7.861, 2.724, -5.404], [-3.144, 0.0, -5.427], [-4.72, 2.724, -5.427], [-0.004, -0.0, -5.404], [-1.577, 2.722, -5.425], [-11.014, -0.908, -4.765], [-7.86, -0.908, -4.765], [-9.437, 1.812, -4.768], [-4.716, -0.909, -4.773], [-6.287, 1.813, -4.769], [-1.577, 4.537, -4.769], [-3.148, 1.815, -4.773], [-11.009, -0.908, -2.798], [-7.864, -0.908, -2.798], [-9.436, 1.816, -2.798], [-4.718, -0.908, -2.798], [-6.291, 1.816, -2.798], [-1.573, 4.54, -2.798], [-3.145, 1.816, -2.798], [-9.436, 0.0, -2.226], [-6.291, 0.0, -2.226], [-7.864, 2.724, -2.226], [-3.145, 0.0, -2.226], [-4.718, 2.724, -2.226], [0.0, 0.0, -2.226], [-1.573, 2.724, -2.226], [-9.436, 0.0, -0.334], [-6.291, 0.0, -0.334], [-7.864, 2.724, -0.334], [-3.145, 0.0, -0.334], [-4.718, 2.724, -0.334], [0.0, 0.0, -0.334], [-1.573, 2.724, -0.334], [-11.009, -0.908, 0.334], [-7.864, -0.908, 0.334], [-9.436, 1.816, 0.334], [-4.718, -0.908, 0.334], [-6.291, 1.816, 0.334], [-1.573, 4.54, 0.334], [-3.145, 1.816, 0.334], [-11.009, -0.908, 2.3], [-7.864, -0.908, 2.3], [-9.436, 1.816, 2.3], [-4.718, -0.908, 2.3], [-6.291, 1.816, 2.3], [-1.573, 4.54, 2.3], [-3.145, 1.816, 2.3], [-9.436, 0.0, 2.872], [-6.291, 0.0, 2.872], [-7.864, 2.724, 2.872], [-3.145, 0.0, 2.872], [-4.718, 2.724, 2.872], [0.0, 0.0, 2.872], [-1.573, 2.724, 2.872], [-9.439, 0.0, 4.772], [-6.29, -0.001, 4.769], [-7.864, 2.728, 4.77], [-3.143, 0.0, 4.772], [-4.717, 2.728, 4.77], [-0.0, 0.002, 4.772], [-1.573, 2.726, 4.773], [-11.012, -0.907, 5.431], [-7.864, -0.903, 5.427], [-9.436, 1.816, 5.423], [-4.716, -0.904, 5.428], [-6.291, 1.816, 5.416], [-1.57, 4.541, 5.431], [-3.146, 1.816, 5.425], [-6.291, 1.816, 7.374], [-9.43, 1.817, 7.386], [-3.152, 1.817, 7.39], [-7.866, -0.896, 7.396], [-4.714, -0.898, 7.397], [-1.564, 4.542, 7.401], [-0.008, 1.818, 7.401], [-7.855, 2.728, 7.94], [-4.729, 2.727, 7.946], [-6.289, 0.012, 7.967], [-10.993, 2.724, 7.967], [-1.588, 2.724, 7.969], [-9.446, 0.006, 7.968], [-3.134, 0.005, 7.969], [-7.837, 2.746, 9.825], [-4.754, 2.742, 9.834], [-10.957, 2.725, 9.868], [-1.623, 2.724, 9.871], [-6.287, 0.021, 9.875], [-9.467, 0.01, 9.874], [-3.11, 0.007, 9.874], [-7.872, -0.89, 10.517], [-4.706, -0.892, 10.522], [-6.299, 1.827, 10.59], [-0.033, 1.824, 10.547], [-1.536, 4.546, 10.552], [-9.382, 1.824, 10.564], [-3.2, 1.823, 10.561], [-8.06, 1.667, 12.822], [-4.425, 1.665, 12.843], [-0.796, 4.395, 12.952], [-0.682, 1.671, 12.964], [-4.439, -1.056, 12.993], [-8.054, -1.054, 12.994], [-6.246, 0.348, 14.387], [-6.246, 2.995, 14.386], [-2.585, 0.339, 14.375], [-2.591, 3.007, 14.374], [-9.9, 0.345, 14.375], [-9.895, -2.449, 14.373], [-8.078, 1.673, 15.827], [-4.409, 1.674, 15.828], [-0.744, 4.397, 15.834], [-4.408, -1.051, 15.843], [-0.732, 1.673, 15.833], [-8.079, -1.052, 15.842], [-6.243, 3.033, 17.291], [-9.915, -2.414, 17.284], [-2.573, 0.316, 17.286], [-6.244, 0.318, 17.294], [-9.913, 0.318, 17.289], [-2.571, 3.034, 17.285], [-4.404, 1.677, 18.727], [-8.082, 1.677, 18.728], [-0.744, 4.402, 18.727], [-4.408, -1.048, 18.727], [-8.078, -1.048, 18.727], [-0.734, 1.677, 18.728], [-6.243, 3.039, 20.195], [-9.912, -2.409, 20.198], [-2.575, 0.318, 20.196], [-6.242, 0.316, 20.19], [-9.912, 0.315, 20.196], [-2.576, 3.038, 20.196], [-4.413, 1.678, 21.628], [-8.074, 1.678, 21.629], [-0.74, 4.401, 21.62], [-4.41, -1.047, 21.627], [-8.076, -1.046, 21.626], [-0.74, 1.678, 21.62]]}}], "run_times": ["structure search with the learned potential PET-MAD, 4 runs (77 to 189 atoms): 656 to 1,428 s each on 16 vCPUs (AMD EPYC).", "r²SCAN relaxation in our DFT code, 4 runs (77 to 189 atoms): 128 to 481 s each on 16 vCPUs (AMD EPYC, Intel Xeon).", "r²SCAN single point in our DFT code (189 atoms): 1,134 s on 16 vCPUs (AMD EPYC).", "r²SCAN single point in our DFT code, 3 runs (77 to 186 atoms): 139 to 416 s each on 16 vCPUs (AMD EPYC)."]}